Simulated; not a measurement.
{"fragment": "OH", "formula": "HO", "covered_by": "(MeCp)*, 3 in the cell, or 1.9 a nm²", "abbreviations": {"MeCp": "methylcyclopentadienyl, C6H7"}, "face": "Rh(111)", "about": "Part of a network of reactions for the thermal atomic layer deposition of Rh on itself. The slab was cut from the crystal at rev-vdW-DF2's lattice (a = 3.811 Å), and is 6.6 Å thick, with its lowest 50% of atoms held. In rev-vdW-DF2's tests of this slab with Cl, CO and an adatom, a finer k-mesh than the energies' moved an energy of adsorption by up to 0.01 eV (0.6%), a wider cell (where the site was the same) by 0.04 eV (2.1%), and more held layers by 0.06 eV (3.0%), where the percentages are of those energies' mean size. The clean slab has no moment in rev-vdW-DF2, but r²SCAN+rVV10 has a magnetic state that is 3 meV an atom lower, which isn't used.", "method": "Plane-wave PAW DFT in our DFT code. rev-vdW-DF2 made the structures and vibrations, from starts that learned potentials proposed, and r²SCAN+rVV10, optB88-vdW and RPBE are single points on those structures. optB88-vdW is close kin to rev-vdW-DF2, so their agreement shows little. RPBE has no dispersion, so it binds large fragments too weakly, to the slab and to each other. A star marks what is adsorbed. Energies are electronic, with no zero-point energy unless they say so. PET-MAD ran with D3 dispersion. The slab is Rh100, with its lowest 50 atoms held, in a cell of 1.57 nm² by 25 Å, with a dipole correction. Its k-mesh is 2×2 shifted for structures and 3×3 for energies, which are extrapolated from a Gaussian smearing of 0.2 eV. Each energy had a search for lower electronic states. rev-vdW-DF2's also tested for a magnet, and the other methods have spin only where it found one. In a bond or a structure the slab's atoms are marked (s) and the layer's (l), and z is from the slab's highest atom under the layer alone. Atoms count as bonded within 1.22 times the sum of their covalent radii plus 0.1 Å, and hollows of different stacking aren't told apart. Wavenumbers are with the slab held still, so by the reduced mass the stretch of a bond to one of its atoms is too low, by up to about half where that atom is much the lighter. The layer is held still too, so the stretch of a heavy atom's bond to one of its light atoms can be several times too low. The layer's copies are spectators, and whatever the equation names is added to them. Every structure has that same count, which stay whole on the slab but are arranged anew, and its energy is taken against the layer alone, as its own search arranged it, which needn't be the lowest way. What is added can squeeze the spectators into the rest of a small cell, which can cost more than on a wide face at this coverage. Only a metal atom that is added, bare or in a complex, may bond to spectators, and not if one of its ligands is their like. Any other bond to one counts as another species, and so as another step. Whether such a layer would form, or last at a process's temperature, isn't tested here.", "the_layer_alone_in_rev-vdW-DF2": {"copies_by_their_bonds": {"C to 1 Rh (×5)": 3}}, "known_errors": ["Against 9 binding energies of H, O and small molecules on Ru, Rh and Ir, derived from measurements, the mean absolute error was 0.33 eV (29% of the mean size) in rev-vdW-DF2, 0.49 (43%) in r²SCAN+rVV10, 0.33 (29%) in optB88-vdW and 0.29 (25%) in RPBE. In rev-vdW-DF2, all of them were too strong. RPBE's error is mostly that of NH₃ and two alkanes, which it binds too weakly or not at all. In rev-vdW-DF2, 7 differences between them of over 0.2 eV (0.61 on average) were 25% off, and 100% had the right sign. So rev-vdW-DF2 missed our pass mark (0.2 eV and 25%, with differences under 50% off and 85% right in sign). Trends between faces are barely tested. No measured case had a halogen, a precursor or a large ligand, or was on Mo or a compound.", "That check is of clean faces. Among spectators only two values were checked, water's binding among O on Ru and CO's barrier to burning among O on Rh (with 0.44 of a layer, against the measured 0.5), and the mean absolute error was 0.18 eV (20% of the mean size) in rev-vdW-DF2, 0.33 (37%) in r²SCAN+rVV10, 0.18 (21%) in optB88-vdW and 0.27 (30%) in RPBE. These are too few for a pass.", "A lower arrangement may exist. A fragment that is no step's reactant has seldom had such a start.", "Of 161 random states and tops on covered faces, a search twice as long from another seed found one lower by over 0.1 eV for 29 (18%), by 1.12 eV at most, and only a higher one for 25. It found one for 1 of the 2 that had none.", "In 14 random cases with no spin in the narrower cells, VASP's r²SCAN+rVV10 gave the saddles' heights over their two ends within 0.008 eV of this program's on average (1.0% of their mean size), and 0.04 eV at worst."], "search": "The learned potential PET-MAD relaxed 73 starts, and then 32 changes to the lowest. Some were set aside, as it bonded to a spectator (10 starts); a spectator broke up (1 start). Another learned potential relaxed the lowest again. DFT relaxed 4 of the proposed structures.", "reaction": "H2O(g) → OH* + 0.5 H2(g)", "its_energy_eV": {"covered": {"rev-vdW-DF2": -0.02, "r²SCAN+rVV10": -0.15, "optB88-vdW": -0.08, "RPBE": 0.5, "range": "0.65 eV, 347% of their mean size (0.13 eV without RPBE)", "signs": "differ, but only by RPBE's"}, "clean": {"rev-vdW-DF2": -0.02, "r²SCAN+rVV10": -0.18, "optB88-vdW": -0.05, "RPBE": 0.53}}, "rise_from_the_clean_face_eV": {"rev-vdW-DF2": -0.01, "r²SCAN+rVV10": 0.03, "optB88-vdW": -0.03, "RPBE": -0.03, "range": "0.06 eV, of values near zero (0.06 eV without RPBE)", "signs": "too near zero to tell"}, "in_rev-vdW-DF2": {"bonded": "O to 2 Rh", "bonded_on_the_clean_face": "O to 3 Rh", "bonds_to_the_slab_Å": {"O1–Rh(s)": [2.14, 2.17]}, "own_bonds_Å": {"O1–H2": 0.98}, "bader_charge_e": -0.48, "bader_charges_e": {"O1": -1.0, "H2": 0.52}, "work_function_eV": {"the_layer_alone": 3.85, "with_it": 3.86}, "wavenumbers_cm-1": "152 203 362 637 660 3525", "to_the_nearest_spectators_Å": ["O1–H(l) 2.50", "H2–H(l) 2.68", "O1–H(l) 2.77"], "structure_Å": "O1 0.00 0.00 1.53; H2 -0.02 0.90 1.92; Rh(s) 1.29 0.13 -0.17; Rh(s) -1.34 0.15 -0.18; H(l) 1.16 -2.09 2.26; H(l) 2.61 1.15 2.38; H(l) -2.65 0.22 2.33"}, "notes": ["Some of the clean face's values are from a cell of another width."], "run_times": ["a search for a fragment's layers with the learned potential PET-MAD (191 atoms): 3,828 s on 16 vCPUs (AMD EPYC).", "anneals by molecular dynamics, and relaxations with a learned potential, and not DFT (139 atoms): 109 s on one shared H100.", "relaxations with a learned potential, and not DFT, 2 runs (139 to 141 atoms): 2 s each on one shared H100.", "rev-vdW-DF2 relaxation of a slab in our DFT code, 8 runs (139 to 141 atoms): 193 to 808 s each on 16 vCPUs (AMD EPYC, Intel Xeon).", "a run of our DFT code that needed more memory (139 atoms): 1,418 s on 16 vCPUs (AMD EPYC).", "rev-vdW-DF2 single point on a slab in our DFT code, with a search for lower electronic states (139 atoms): 635 s on 32 vCPUs (AMD EPYC).", "a search for a fragment's poses with the learned potential PET-MAD (102 atoms): 119 s on 16 vCPUs (AMD EPYC).", "a search for a fragment's poses among spectators with the learned potential PET-MAD (141 atoms): 675 s on 16 vCPUs (Intel Xeon).", "rev-vdW-DF2 single point on a slab in our DFT code, with a search for lower electronic states, 3 runs (139 to 141 atoms): 92 to 1,276 s each on 16 vCPUs (AMD EPYC, Intel Xeon).", "r²SCAN+rVV10 single point on a slab in our DFT code, with a search for lower electronic states, 2 runs (139 to 141 atoms): 493 to 1,041 s each on 16 vCPUs (AMD EPYC, Intel Xeon).", "optB88-vdW single point on a slab in our DFT code, with a search for lower electronic states, 2 runs (139 to 141 atoms): 265 to 456 s each on 16 vCPUs (Intel Xeon).", "RPBE single point on a slab in our DFT code, with a search for lower electronic states, 2 runs (139 to 141 atoms): 117 to 125 s each on 16 vCPUs (AMD EPYC).", "rev-vdW-DF2 force constants of an adsorbate by finite differences in our DFT code (141 atoms): 1,092 s on 16 vCPUs (Intel Xeon)."]}